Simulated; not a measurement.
{"formula": "Ba6IrPt", "space_group": "R-3", "property": "electric field gradients and quadrupole couplings", "method": {"name": "r²SCAN", "program": "our DFT code", "known_error": "In our tests on 74 crystals, 83 quadrupole couplings of various elements lay typically 10% from the measured ones, and within 25% four times in five, though small ones can be far off."}, "notes": ["The gradients are for atoms at rest. Vzz is the tensor's principal value of largest size. A coupling is the size of eQVzz/h, for the isotope's tabulated quadrupole moment Q (Stone, IAEA, INDC(NDS)-0833, 2021). The gradients are calculated with harder PAW data than usual, which can change the gradients at elements other than Ir by about a tenth.", "Spin–orbit coupling is left out, which can move the gradients at and beside Ir and Pt. In our tests it moved some heavy elements' by next to nothing, and Bi's in Bi₂Se₃ by over half.", "The gradient at Pt is what is left of large parts that cancel. In our repeats of gradients over 0.3 × 10²¹ V/m² that passed our other checks, our DFT code's and VASP's sizes differed by over a quarter at 3 of 36 sites of Pd and 12 of 55 of Pt.", "The gradient at Ir is less sure than the known error says. In our repeats of gradients over 0.3 × 10²¹ V/m² that passed our other checks, our DFT code's and VASP's sizes differed by over a quarter at 17 of 48 sites of Ni and 12 of 44 of Ir, against 4% of all others."], "caution": "Some of these results are doubtful; see the notes after them.", "structure": {"cell": {"a": 7.807, "c": 22.193}, "sites": [["Ba", "18f", 0.0058, 0.3583, 0.7483], ["Ir", "3a", 0, 0, 0], ["Pt", "3b", 0, 0, 0.5]], "relaxed_in": "r²SCAN", "starting_structure": "a calculated one from the Alexandria database"}, "values": {"sites": {"Ba": {"Vzz_1e21_V_per_m2": -8.1, "asymmetry": 0.37, "isotope": "137Ba", "quadrupole_coupling_size_MHz": 46.2, "highest_NQR_line_MHz": 23.6}}}, "ground_state": {"method": "r²SCAN", "program": "our DFT code", "energy_above_hull_meV_per_atom": 32, "magnetic_order": "none"}, "notes_on_the_results": {"notes": ["By Löwdin's projections, Ir's d orbitals hold 8.33 electrons, and dxy + dx²−y² − (dxz + dyz)/2 − dz² is +0.01, with z along the axis of Vzz. These counts move charge from anions to cations, so they compare only between sites with like neighbours, and to about 0.03 electron. A positive imbalance makes Vzz more positive, but uneven p orbitals, which aren't counted, often outweigh it.", "At Ba and Pt, a coarser mesh of k-points may change the gradient by up to a quarter, or by 0.04 × 10²¹ V/m² where it is small."]}, "run_times": {"this_property": ["Our DFT code, r²SCAN single point with electric field gradients, 2 runs (8 atoms, 800 eV cutoff): 49 s (448 k-points) and 89 s (11×11×11 k-mesh) on 16 vCPUs (AMD EPYC).", "Our DFT code, r²SCAN single point (8 atoms, 245 k-points): 35 s on 4 vCPUs (AMD EPYC).", "Together these used 39 vCPU-minutes."]}}